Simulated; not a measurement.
{"material": "amorphous La₀.₇Si₀.₃O₁N₀.₄₃ on GaN", "family": "amorphous insulators on GaN and silicon carbide", "design": {"channel": "GaN", "host": "La", "guest": "Si", "share": 0.3, "nitrogen": 0.3}, "what": "one cell of amorphous La₀.₇Si₀.₃O₁N₀.₄₃", "formula": "La28N18O39Si12", "method": "Quenched from the melt with the learned potential PET-MAD, which also gave the vibrations, and relaxed with its cell in r²SCAN (our DFT code). The gap with vibrations is from one snapshot, so its difference from the gap at rest is noisy. A gap is at Γ. It passes over one filled level for every 20 anions, and up to as many empty ones that are spread over fewer than ten atoms. The optical permittivity is from r²SCAN in VASP.", "check_against_measurements": {"summary": "Barriers for holes were compared with 18 photoemission values from three groups, mostly of simple oxides on GaN. A change of insulator within one group's values was 0.63 eV off, against 1.03 eV for predicting no change, but among the metal oxides alone it was hardly better than predicting no change. Barriers for electrons failed the same check (1.6 eV off, no better than no change), and oxynitrides, the interface's own dipole and the other properties are unchecked.", "properties": {"barrier for holes": {"bar": "missed, with an error in a change of 0.63 eV, where 0.5 was allowed and predicting no change gives 1.03", "least_change_taken_as_resolved": "0.65 eV"}}, "failed": {"barrier for electrons": "an error in a change of 1.63 eV, against a bar of 0.50 and 1.60 for predicting no change"}}, "known_limit": "Against 12 measured cases on GaN and SiC, ten of this method's conduction edges were within about 0.8 eV, as often high as low. MgO's was about 3 eV too low, and that of an oxide of Al and Ti 1.5 eV too high. So a change in the barrier for electrons between insulators was no better than predicting none.", "caveats": ["By our own rule, a cell is partly crystallised if its cations' strongest Bragg peak is over half a perfect crystal's. Glassy ones have 0.15 to 0.4 of it, and some lie between.", "The hybrid's gaps of these glasses can miss those of real films by about 2 eV either way. Silica's is 9.9 eV against a measured 8.9 (Afanas'ev and Stesmans, 2000), and MgO's barriers on GaN are 2.3 eV for holes and 0.1 for electrons, against a measured 1.2 and 2.8 (Supardan and colleagues, 2019)."], "quench_ps": 14.1, "partly_crystallised": false, "density_g_cm3": 5.353, "optical_permittivity_zz": 4.413, "gap_ev": {"r2scan": 2.721, "hse06": 3.539, "dielectric_dependent_pbe0": 4.099, "dielectric_dependent_pbe0_with_vibrations": 4.046}, "cations": {"La": {"anions_around": 6.536, "median_bond_angstrom": 2.536}, "Si": {"anions_around": 4.0, "median_bond_angstrom": 1.687}}, "largest_force_left_ev_angstrom": 0.036, "structure_from_learned_potential": {"lattice_angstrom": [[11.647, 0.0, 0.0], [0.0, 11.647, 0.0], [0.0, 0.0, 11.647]], "sites_fractional": [["O", 0.7182, 0.2457, 0.0497], ["La", 0.2349, 0.6198, 0.2154], ["La", 0.7782, 0.656, 0.6257], ["La", 0.2719, 0.6988, 0.5237], ["O", 0.8137, 0.7125, 0.2398], ["O", 0.8493, 0.8711, 0.9778], ["O", 0.7623, 0.9842, 0.1997], ["La", 0.1529, 0.2914, 0.6963], ["O", 0.2882, 0.8035, 0.3275], ["La", 0.2813, 0.3754, 0.4292], ["N", 0.2067, 0.4969, 0.5832], ["Si", 0.7877, 0.5763, 0.1945], ["La", 0.7198, 0.0529, 0.0008], ["O", 0.4538, 0.7128, 0.2007], ["O", 0.5784, 0.3053, 0.6835], ["N", 0.1519, 0.9071, 0.4815], ["O", 0.5667, 0.0132, 0.8628], ["Si", 0.0433, 0.4326, 0.1849], ["N", 0.6888, 0.5078, 0.2765], ["O", 0.1466, 0.1577, 0.0635], ["O", 0.9663, 0.6771, 0.944], ["La", 0.1268, 0.1457, 0.2865], ["O", 0.1205, 0.4563, 0.3017], ["La", 0.1674, 0.6223, 0.8962], ["O", 0.5951, 0.7828, 0.7182], ["La", 0.7645, 0.8715, 0.3965], ["La", 0.9323, 0.1673, 0.5266], ["N", 0.9994, 0.2918, 0.1666], ["N", 0.9506, 0.5217, 0.5881], ["Si", 0.4611, 0.4728, 0.9192], ["O", 0.8455, 0.7868, 0.7707], ["O", 0.3394, 0.2708, 0.6241], ["Si", 0.0876, 0.5499, 0.6487], ["N", 0.8112, 0.5107, 0.7928], ["La", 0.5822, 0.2429, 0.4893], ["La", 0.96, 0.6028, 0.3869], ["Si", 0.9288, 0.7991, 0.8856], ["O", 0.3277, 0.5704, 0.374], ["N", 0.1256, 0.4854, 0.0675], ["La", 0.5348, 0.6001, 0.368], ["O", 0.0473, 0.8611, 0.8472], ["O", 0.4122, 0.8449, 0.5989], ["O", 0.3982, 0.0937, 0.1755], ["La", 0.5878, 0.3807, 0.1349], ["La", 0.9346, 0.897, 0.1628], ["La", 0.4361, 0.4561, 0.6664], ["La", 0.4379, 0.1768, 0.7869], ["O", 0.7701, 0.2282, 0.4304], ["N", 0.924, 0.5169, 0.196], ["La", 0.4175, 0.8756, 0.8287], ["O", 0.1267, 0.2266, 0.4728], ["O", 0.7479, 0.5589, 0.0566], ["O", 0.5717, 0.2168, 0.2685], ["O", 0.1487, 0.9471, 0.2342], ["O", 0.3832, 0.1747, 0.3898], ["La", 0.3554, 0.9076, 0.1523], ["La", 0.807, 0.1916, 0.2438], ["Si", 0.0107, 0.2008, 0.0491], ["N", 0.4675, 0.5349, 0.0531], ["N", 0.6248, 0.7657, 0.489], ["O", 0.4867, 0.4194, 0.4686], ["N", 0.4808, 0.3282, 0.9413], ["N", 0.307, 0.0185, 0.7414], ["La", 0.9272, 0.4699, 0.9733], ["Si", 0.5271, 0.7633, 0.5942], ["La", 0.6914, 0.3428, 0.8298], ["Si", 0.4327, 0.1966, 0.2603], ["O", 0.3737, 0.3168, 0.2142], ["N", 0.017, 0.1026, 0.72], ["O", 0.3018, 0.935, 0.9743], ["O", 0.4623, 0.6378, 0.5838], ["N", 0.8921, 0.3023, 0.7009], ["N", 0.9791, 0.2524, 0.9175], ["O", 0.9535, 0.0785, 0.3283], ["O", 0.828, 0.9895, 0.5554], ["N", 0.5612, 0.5236, 0.8253], ["La", 0.6774, 0.6633, 0.9013], ["La", 0.3283, 0.0319, 0.5496], ["La", 0.6868, 0.9864, 0.6938], ["Si", 0.4439, 0.6752, 0.0666], ["N", 0.0558, 0.4786, 0.7789], ["O", 0.5396, 0.0726, 0.6014], ["O", 0.3053, 0.7034, 0.0363], ["O", 0.9328, 0.0856, 0.0772], ["N", 0.8875, 0.755, 0.4996], ["O", 0.2519, 0.2295, 0.8553], ["La", 0.2746, 0.3262, 0.0224], ["La", 0.0049, 0.8795, 0.6273], ["O", 0.3274, 0.4937, 0.8656], ["La", 0.1566, 0.0419, 0.8781], ["Si", 0.1595, 0.859, 0.3462], ["Si", 0.9238, 0.1892, 0.7946], ["Si", 0.9179, 0.446, 0.714], ["O", 0.1183, 0.6881, 0.6744], ["O", 0.7953, 0.1247, 0.8198], ["O", 0.0799, 0.7471, 0.3035], ["O", 0.5183, 0.766, 0.9894]]}, "structure_after_r2scan": {"lattice_angstrom": [[11.552, -0.105, -0.105], [-0.105, 11.54, 0.085], [-0.105, 0.085, 11.876]], "sites_fractional": [["O", 0.7188, 0.2551, 0.0461], ["La", 0.2444, 0.6218, 0.2149], ["La", 0.7846, 0.6641, 0.619], ["La", 0.2716, 0.7003, 0.5177], ["O", 0.812, 0.705, 0.2328], ["O", 0.844, 0.8746, 0.9555], ["O", 0.7404, 0.9788, 0.1848], ["La", 0.1537, 0.3, 0.7114], ["O", 0.2862, 0.8282, 0.2881], ["La", 0.2752, 0.3748, 0.4319], ["N", 0.2047, 0.5002, 0.5827], ["Si", 0.7851, 0.5676, 0.1903], ["La", 0.7218, 0.0617, 0.9928], ["O", 0.4604, 0.703, 0.1967], ["O", 0.5773, 0.3112, 0.6858], ["N", 0.1666, 0.9123, 0.4702], ["O", 0.5688, 0.0143, 0.8583], ["Si", 0.0434, 0.4306, 0.1848], ["N", 0.6833, 0.4997, 0.2701], ["O", 0.1427, 0.1487, 0.0652], ["O", 0.9579, 0.6794, 0.9444], ["La", 0.1162, 0.118, 0.2834], ["O", 0.1233, 0.4548, 0.2986], ["La", 0.166, 0.622, 0.9028], ["O", 0.5946, 0.7862, 0.7191], ["La", 0.7806, 0.8907, 0.4019], ["La", 0.9349, 0.18, 0.5248], ["N", 0.9998, 0.2885, 0.1635], ["N", 0.949, 0.5247, 0.5905], ["Si", 0.4547, 0.4688, 0.9183], ["O", 0.8574, 0.7899, 0.7574], ["O", 0.3329, 0.2731, 0.631], ["Si", 0.0887, 0.5556, 0.6491], ["N", 0.8096, 0.5133, 0.7926], ["La", 0.5869, 0.2519, 0.4933], ["La", 0.9592, 0.5923, 0.3897], ["Si", 0.9319, 0.8006, 0.8767], ["O", 0.3365, 0.5752, 0.3741], ["N", 0.1242, 0.4881, 0.0679], ["La", 0.5437, 0.601, 0.3702], ["O", 0.0577, 0.8565, 0.8487], ["O", 0.415, 0.849, 0.5911], ["O", 0.3473, 0.0827, 0.2271], ["La", 0.5791, 0.375, 0.1334], ["La", 0.9013, 0.8743, 0.1466], ["La", 0.4365, 0.4608, 0.6655], ["La", 0.4364, 0.176, 0.7899], ["O", 0.7727, 0.2404, 0.4261], ["N", 0.9222, 0.5113, 0.1957], ["La", 0.419, 0.8721, 0.8301], ["O", 0.1278, 0.2191, 0.4533], ["O", 0.7445, 0.5538, 0.0541], ["O", 0.5605, 0.1969, 0.2597], ["O", 0.0816, 0.912, 0.2409], ["O", 0.3951, 0.1944, 0.4102], ["La", 0.4013, 0.9116, 0.1476], ["La", 0.8012, 0.1911, 0.2431], ["Si", 0.0074, 0.1956, 0.051], ["N", 0.4535, 0.5272, 0.0503], ["N", 0.6353, 0.7815, 0.4944], ["O", 0.4948, 0.4271, 0.4742], ["N", 0.4778, 0.3237, 0.9426], ["N", 0.3058, 0.012, 0.7429], ["La", 0.9234, 0.4643, 0.9765], ["Si", 0.5318, 0.7705, 0.5921], ["La", 0.6884, 0.3455, 0.8334], ["Si", 0.4202, 0.1927, 0.2753], ["O", 0.3675, 0.3119, 0.2178], ["N", 0.0248, 0.1086, 0.7235], ["O", 0.3316, 0.9577, 0.982], ["O", 0.47, 0.6417, 0.5791], ["N", 0.8952, 0.3058, 0.7036], ["N", 0.9773, 0.2489, 0.9203], ["O", 0.9316, 0.079, 0.3424], ["O", 0.8388, 0.9961, 0.5625], ["N", 0.5562, 0.5238, 0.8291], ["La", 0.6832, 0.6628, 0.8926], ["La", 0.3296, 0.0386, 0.5513], ["La", 0.6893, 0.9868, 0.6924], ["Si", 0.4477, 0.6703, 0.063], ["N", 0.0563, 0.4858, 0.7788], ["O", 0.5442, 0.0791, 0.6023], ["O", 0.3121, 0.7126, 0.0297], ["O", 0.9244, 0.083, 0.0839], ["N", 0.8977, 0.7603, 0.4919], ["O", 0.2523, 0.2272, 0.863], ["La", 0.2682, 0.3228, 0.0291], ["La", 0.0187, 0.8874, 0.6235], ["O", 0.3211, 0.4887, 0.8603], ["La", 0.1622, 0.0386, 0.8839], ["Si", 0.1578, 0.8511, 0.3422], ["Si", 0.9267, 0.1902, 0.7942], ["Si", 0.9167, 0.4509, 0.7165], ["O", 0.1217, 0.6955, 0.6678], ["O", 0.7963, 0.1254, 0.8152], ["O", 0.1177, 0.7107, 0.3517], ["O", 0.5301, 0.7608, 0.9914]]}, "run_times": ["r²SCAN and HSE06 on the channel's crystal in our DFT code (4 atoms): 11 s on 16 vCPUs (Intel Xeon).", "melt, quench and vibrations of the glass with PET-MAD, 6 runs (97 atoms): 1,858 to 2,041 s each on 4 vCPUs (AMD EPYC).", "r²SCAN relaxation of the glass in our DFT code, 6 runs (97 atoms): 302 to 927 s each on 16 vCPUs (Intel Xeon).", "levels of the glass in our DFT code, once with HSE06 and twice with dielectric-dependent PBE0, 6 runs (97 atoms): 361 to 512 s each on 16 vCPUs (Intel Xeon).", "melt and quench of the insulator on the channel with PET-MAD, 10 runs (283 atoms): 1,113 to 5,206 s each on 16 vCPUs (AMD EPYC).", "r²SCAN relaxation of the stack in our DFT code, 10 runs (373 atoms): 660 to 1,631 s each on 16 vCPUs (Intel Xeon)."]}